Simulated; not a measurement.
{"formula": "Fe2P", "space_group": "P-62m", "property": "Bader charges", "method": {"name": "r²SCAN, with Bader's analysis of the density", "program": "our DFT code", "known_error": "In our tests on over 100 crystals, our DFT code's and VASP's mean charges of an element differed by 0.01 e in the median, and by about 0.3 e at most, in perchlorates, where our DFT code's match a calculation with all the electrons."}, "notes": ["Sites are numbered by element in the order of the structure's list, and are given only where an element's atoms differ by 0.05 e or more.", "A Bader charge is not an oxidation state: in a salt it's usually smaller, and in an alloy it also counts how the atoms share the space.", "Our own script averages the atoms' charges, and gives any maximum of the density on a bond between two like atoms of a non-metal or metalloid to those atoms.", "Electrons between the atoms, as in an electride, count as an atom's unless the density has a maximum there.", "The remaining notes are on the crystal's structure and ground state.", "A real form can lie above another if it is made at high pressure or temperature. DFT can also misrank two forms, as r²SCAN puts rutile above anatase, and hcp Co above bcc.", "r²SCAN puts the magnetic metals Cr, Fe and Co too low in energy beside many of their compounds, so one that has been made can seem unstable, most of all where that element is among its competing phases.", "A non-collinear magnetic order, of which none was calculated, may be lower.", "r²SCAN can give a metal moments that are too large, or that the real one lacks, and can choose the wrong order."], "caution": "The crystal's structure or ground state is in some doubt; see the notes after the results.", "values": {"mean_charges_e": {"Fe": 0.41, "P": -0.83}, "charges_of_unlike_sites_e": {"Fe1": 0.62, "Fe2": 0.21, "P1": -0.88, "P2": -0.8}, "mean_basin_volumes_Å3": {"Fe": 9.7, "P": 13.5}}, "structure": {"cell": {"a": 5.783, "c": 3.403}, "sites": [["Fe", "3f", 0.413, 0, 0], ["Fe", "3g", 0.7429, 0, 0.5], ["P", "1a", 0, 0, 0], ["P", "2d", "1/3", "2/3", 0.5]], "relaxed_in": "r²SCAN", "starting_structure": "a measured one from the Crystallography Open Database"}, "ground_state": {"method": "r²SCAN", "program": "our DFT code", "energy_above_hull_meV_per_atom": 19, "magnetic_order": "ferromagnetic"}, "notes_on_the_results": {"notes": ["The remaining notes are on the crystal's structure and ground state.", "Another structure of this formula, one built by analogy with a form of Co₂P, in space group Pnma, lies 12 meV per atom below the crystal."]}, "run_times": {"this_property": ["Our DFT code, r²SCAN single point with Bader charges (9 atoms, 1,500 k-points, spin-polarised): 39 s on 16 vCPUs (AMD EPYC)."]}}